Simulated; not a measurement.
{"formula": "W3MoSe6S2", "space_group": "P3m1", "property": "refractive index and optical absorption", "method": {"name": "r²SCAN+rVV10 by independent particles, moved to HSE06's gap, without excitons, local fields, phonons or spin–orbit coupling", "program": "dft", "known_error": "In our tests on 54 crystals with direct gaps over 1.2 eV, it missed the refractive index measured below the gap by 3% on average, while Abbe numbers were about a quarter too high, and absorption near the edge was often only half the measured."}, "notes": ["Local fields would lower the index and the absorption most for light polarised perpendicular to its layers. In our tests on four layered semiconductors, that index less the one within the layers was 0.2 to 0.6 too high, so a large birefringence may be half the real one, and a small one many times too small or of the wrong sign. If p, d or f levels of W form a band edge, spin–orbit coupling mixes them, which can brighten a weak or forbidden transition, though not one that parity forbids, and can shrink the spread between polarisations."], "caution": "Some of these results are doubtful; see the notes after them.", "structure": {"cell": {"a": 3.266, "c": 25.963}, "sites": [["W", "1a", 0, 0, 0], ["W", "1a", 0, 0, 0.5003], ["W", "1b", "1/3", "2/3", 0.2459], ["Mo", "1b", "1/3", "2/3", 0.7543], ["Se", "1a", 0, 0, 0.1813], ["Se", "1a", 0, 0, 0.3105], ["Se", "1a", 0, 0, 0.69], ["Se", "1a", 0, 0, 0.8187], ["Se", "1b", "1/3", "2/3", 0.4357], ["Se", "1b", "1/3", "2/3", 0.565], ["S", "1b", "1/3", "2/3", 0.059], ["S", "1b", "1/3", "2/3", 0.941]], "relaxed_in": "r²SCAN+rVV10", "starting_structure": "a calculated one from the Alexandria database"}, "values": {"refractive_index_at_long_wavelengths": 3.48, "electronic_permittivity": 12.1, "refractive_index_at_589_nm": 4.31, "refractive_index_at_589_nm_by_polarisation": {"across c": 4.75, "along c": 3.27}, "birefringence_at_long_wavelengths": 0.713, "birefringence_at_589_nm": 1.484, "abbe_number": null, "onset_of_direct_absorption_at_1_per_μm_eV": 1.85, "onset_above_band_gap_eV": 0.9, "onset_of_direct_absorption_at_10_per_μm_eV": 2.14, "direct_absorption_at_589_nm_per_μm": 9.6, "efficiency_of_an_ideal_solar_cell_0.5_μm_thick_by_direct_absorption_percent": 11.4}, "ground_state": {"method": "r²SCAN+rVV10", "program": "dft", "energy_above_hull_meV_per_atom": 12, "magnetic_order": "none"}, "notes_on_the_results": {"notes": ["Every transition is moved up by 0.26 eV, which makes the least direct gap 1.06 eV, as in HSE06. The band gap in HSE06 is 0.95 eV, and without phonons nothing is absorbed between the two.", "The transition across r²SCAN+rVV10's least direct gap, at K, is forbidden or nearly so: its Kane energy 2|p|²/m is under 0.01 eV. The first transition at that point whose mean Kane energy is 1 eV or more lies 0.81 eV higher.", "Direct absorption that is under 1 per μm, but can still matter in a thick piece, begins at the least direct gap of 1.06 eV.", "Some polarisation reaches 1 per μm at 1.84 eV, and at 2.48 eV all of them do, a spread of 0.64 eV. By axis, it is first reached at 1.84 eV across c and 2.48 eV along c.", "Up to 8 eV, the mean ε₂, smoothed, has peaks of 15 at 3.5 eV and 13 at 4.8 eV.", "Light of 589 nm lies above the direct gap, so the index there is the real part of a complex one, which we haven't tested and which can change fast with the wavelength. The mean index rises by 0.2876 from 656 to 486 nm, for an Abbe number of 11.5, which doesn't count, since the crystal absorbs at or near those wavelengths.", "Sunlight (AM1.5G) offers 50.9 mA/cm² above the band gap of 0.95 eV, of which a film 500 nm thick on a mirror, with no reflection at its front, absorbs 19.4 by direct transitions. With only the radiative loss of a perfect absorber with that gap, a film's efficiency would be 11.4%.", "Spin–orbit coupling, which is left out, narrows the least direct gap by 0.27 eV, and may move the onsets by as much. The absorption at 589 nm could then be much stronger.", "The onsets share the error of HSE06's gap. In our tests on 27 semiconductors to which it gave under 1 eV, HSE06 missed the measured gap by 0.2 eV on average.", "The remaining notes are on the crystal's structure and ground state.", "At its size, the gap in r²SCAN+rVV10 is typically 20 to 40% too narrow, by our tests, and can be under half the real one."]}, "run_times": {"this_property": ["HSE06 single point with band energies (12 atoms, 144 k-points, bands at 3 k-points): 1.9 min on 16 vCPUs (AMD EPYC).", "HSE06 single point (12 atoms, 144 k-points): 38 min on 16 vCPUs (AMD EPYC).", "r²SCAN+rVV10 single point with independent-particle optics, 2 runs (12 atoms, 144 k-points): 49 s (1 k-point for the optics, 38 empty bands) and 9.7 min (67 empty bands) on 4 vCPUs (AMD EPYC).", "Together these used 11 vCPU-hours."]}}